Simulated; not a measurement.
{"formula": "Pd20Te7", "space_group": "R-3", "property": "vacancy", "of": {"defect": "Pd vacancy", "site": ["Pd", "6c", 0, 0, 0.3787], "charge": 0}, "method": {"name": "r²SCAN supercell, relaxed in a fixed cell", "program": "dft", "known_error": "In 25 pure metals the vacancy's energy was 0.3 eV from the measured one on average and up to 1.1 eV off; no alloy or metallic compound was checked, and of magnetic compounds only two oxides, whose O vacancies were 0.3 and 0.9 eV too high."}, "notes": ["It is in a supercell of 54 atoms that repeats every 10.2 Å.", "In the compound the chemical potential of Pd is at most its element's, and wherever it is lower, the vacancy costs less by as much.", "An element's sites are numbered in the order in which the structure lists them.", "The values leave out spin–orbit coupling."], "values": {"formation_energy_with_its_atom_put_in_its_element_eV": 0.21, "the_same_with_no_atom_moved_eV": 0.55, "element_as": "fcc Pd (space group Fm-3m, ferromagnetic in r²SCAN, unlike the real metal; the moments lower that metal by about 10 meV per Pd atom)", "change_of_net_moment_muB": 0.0}, "structure": {"cell": {"a": 11.962, "c": 11.25}, "sites": [["Pd", "6c", 0, 0, 0.3787], ["Pd", "18f", -0.0037, 0.2263, 0.4543], ["Pd", "18f", 0.0342, 0.1719, 0.1803], ["Pd", "18f", 0.0543, 0.263, 0.9333], ["Te", "3a", 0, 0, 0], ["Te", "18f", 0.0335, 0.2315, 0.6858]], "relaxed_in": "r²SCAN", "starting_structure": "a calculated one from the Materials Project"}, "ground_state": {"method": "r²SCAN", "program": "dft", "energy_above_hull_meV_per_atom": 0, "magnetic_order": "none"}, "notes_on_the_results": {"notes": ["Of the sites that DFT relaxed, the cheapest is Pd1.", "Relaxing moves the nearest atoms: 3 Te by 0.08 Å inwards; 7 Pd by 0.10 to 0.36 Å inwards. The distances that shorten by 0.4 Å or more, to under 3.6 Å, are 3 Pd–Te from 3.39 to 2.95 Å.", "A learned potential (PET-OMat) gave DFT its first guesses, and found no other low minimum by pushing the atoms around this vacancy. From the undistorted crystal, DFT reached the same energy. Also relaxed: Pd3, 0.05 eV higher (its largest move is Pd's 0.18 Å); Pd4, 0.22 eV higher (its largest move is Te's 0.19 Å); Pd2, 0.26 eV higher (its largest move is Te's 0.15 Å). Part of that comparison is only on the relaxation's coarser k-points."]}, "run_times": {"this_property": ["The learned potential PET-OMat, relaxations of a supercell with a vacancy (53 atoms, 4 defect positions): 4.2 min on 16 vCPUs (AMD EPYC).", "r²SCAN relaxation in a fixed cell, 6 runs (3×3×3 k-mesh): from 47 s (53 atoms, 5 steps) to 2.2 min (54 atoms, 6 steps) on 16 vCPUs (AMD EPYC), summing to 9.6 min.", "r²SCAN single point, 18 runs: from 26 s (53 atoms, 3×3×3 k-mesh) to 5.5 min (53 atoms, 162 k-points) on 16 vCPUs, summing to 38 min.", "r²SCAN single point (27 atoms, 54 k-points): 30 s on 4 vCPUs (AMD EPYC).", "Together these used 14 vCPU-hours.", "Its runs, timed or not, include those on the perfect crystal, but not any shared ones behind its element's energy."]}}